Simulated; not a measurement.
{"title": "P in place of N, by its depth in InN(10-10)", "sort": "surface segregation", "process": "epitaxy on InN from the vapour, or its doping, pretreatment or contamination", "equation": "P (deep) + N (shallow) → P (shallow) + N (deep)", "surface": "InN(10-10): the unreconstructed m-plane. It is clean.", "series": [{"series": "surface segregation, as the dopant changes (its sublattice: anion sites; crystal: InN; face: (10-10); cover: none)", "what_changes": "the dopant", "here": "P"}, {"series": "surface segregation, as the crystal changes (dopant: P; its sublattice: anion sites; face: (10-10); cover: none)", "what_changes": "the crystal", "here": "InN"}, {"series": "surface segregation, as the face changes (dopant: P; its sublattice: anion sites; crystal: InN; cover: none)", "what_changes": "the face", "here": "(10-10)"}], "method": {"slab": "The slab has 10 atomic layers, and was built at the bulk's r²SCAN+rVV10 lattice constants. Its lowest two layers are held, as is the underside's ending of H. The top's reconstruction and cover were chosen, and weren't tested against others. The dopant was relaxed from the lattice's sites. No other form, such as an interstitial, was searched for. For this record DFT relaxed all but the 48 held atoms of the slab's 176 (In₈₀PN₇₉H₁₆), in a periodic cell of 14.15 by 11.41 Å at 90° (1.61 nm²) that is 27.5 Å high.", "dft": "Plane-wave PAW DFT in our DFT code, with a cutoff of 510 eV (around which the plane waves fade out), a 2×2 mesh of k-points shifted from Γ by 0.5 and 0.5 of a step, Gaussian smearing of 0.02 eV and a dipole correction. Structures were converged on r²SCAN+rVV10's own forces, to 0.03 eV/Å unless a doubt says otherwise, by our optimiser, in which a learned potential only chooses the next point. Each energy is then a single point with a search for lower electronic states, magnetic ones included. The values in HSE06-D3(BJ), rev-vdW-DF2 and RPBE are such single points on r²SCAN+rVV10's structures, and not those methods' own minima or saddles. RPBE has no dispersion term, so can put a state that dispersion binds, as it does a large adsorbed molecule, far too high.", "search": "Each slab was relaxed by DFT from the built lattice, with no search for rebuilt forms, so a lower form may exist."}, "known_errors": ["This sort of step missed our check against measurements. Against 6 measured segregation enthalpies on Si(001) and Ge(001), r²SCAN+rVV10 was off by 0.29 eV on average (53% of their mean size), and too low in 4. On the same structures the error was 0.30 eV (53%) in HSE06-D3(BJ), 0.26 eV (47%) in rev-vdW-DF2, 0.28 eV (51%) in RPBE. Of 9 differences over 0.3 eV between those cases, r²SCAN+rVV10 had the right sign in 8, and was off by 0.39 eV (72%) on average. The references are all one laboratory's, from growth that may not have reached equilibrium, and no compound was checked.", "On our structures, mostly of non-metals, VASP's single points repeated 133 of r²SCAN+rVV10's barriers to 0.008 eV on average (1% of their mean size), and 159 reaction energies to 0.012 eV (1%). A finer k-mesh moved such values by under 0.01 eV on average (under 1%), and by 0.17 eV at most.", "Segregation energies can depend more on the k-mesh than that average, where the dopant gives a carrier. A dopant can also give its carrier to the surface's own states, and its energy then needn't have levelled off by the deep reference's layer.", "Energies are electronic ones, extrapolated to no smearing, with no zero-point, thermal or entropy terms and no spin–orbit coupling. They hold for this slab and coverage, and the slab's size wasn't varied for this case."], "values": [{"quantity": "segregation energy to the top atomic layer", "definition": "The neutral slab's energy with the P atom there, less that with it in the sixth atomic layer, so it's negative where the shallower site is favoured. There is one P atom to 161 Å² of the face, so neither state is the dilute bulk's.", "eV": {"r²SCAN+rVV10": -1.61, "HSE06-D3(BJ)": -1.5, "rev-vdW-DF2": -1.55, "RPBE": -1.58}, "agreement": "The slab's 3 methods with dispersion agree on the sign, and span 0.11 eV, or 7% of r²SCAN+rVV10's value. RPBE, without dispersion, has the same sign as r²SCAN+rVV10."}, {"quantity": "segregation energy to the second atomic layer", "definition": "As for the value before, at this site.", "eV": {"r²SCAN+rVV10": -0.31, "HSE06-D3(BJ)": -0.24, "rev-vdW-DF2": -0.27, "RPBE": -0.27}, "agreement": "The slab's 3 methods with dispersion agree on the sign, and span 0.07 eV, or 23% of r²SCAN+rVV10's value. RPBE, without dispersion, has the same sign as r²SCAN+rVV10."}, {"quantity": "segregation energy to the third atomic layer", "definition": "As for the value before, at this site.", "eV": {"r²SCAN+rVV10": -0.22, "HSE06-D3(BJ)": -0.22, "rev-vdW-DF2": -0.24, "RPBE": -0.31}, "agreement": "The slab's 3 methods with dispersion agree on the sign, and span 0.02 eV, or 9% of r²SCAN+rVV10's value. RPBE, without dispersion, has the same sign as r²SCAN+rVV10."}, {"quantity": "segregation energy to the fourth atomic layer", "definition": "As for the value before, at this site.", "eV": {"r²SCAN+rVV10": -0.02, "HSE06-D3(BJ)": -0.02, "rev-vdW-DF2": -0.03, "RPBE": -0.03}, "agreement": "The slab's 3 methods with dispersion agree on the sign, and span 0.01 eV."}], "states": {"about": "All of these are r²SCAN+rVV10's, unless a key names another method. An atom's number is its place in the cell, and a bonded neighbour is any atom within about 1.3 times the sum of the covalent radii, which at a saddle can be a mere contact. A slab's gap and edges are those of the whole thin slab at its k-points, surface states and underside included, so they aren't the material's own. Those points omit Γ, so they can overstate even the slab's gap, and serve only to compare states. The dipole is the whole cell's, and is positive where its positive end is on top.", "each": [{"state": "P in the top atomic layer", "formula": "In₈₀PN₇₉H₁₆", "forms_relaxed_by_dft": 1, "bonded_neighbours_Å": {"P6": "In2 2.45, In26 2.53, In27 2.53"}, "bader_charges_e": {"P6": -0.86}, "gap_eV": {"r²SCAN+rVV10": 0.98, "HSE06-D3(BJ)": 1.51}, "band_edges_from_the_vacuum_eV": {"r²SCAN+rVV10": {"highest_filled": -5.38, "lowest_empty": -4.4}, "HSE06-D3(BJ)": {"highest_filled": -5.66, "lowest_empty": -4.14}}, "dipole_e_Å": 0.41, "positions_Å": "In2 5.31 2.89 20.81; P6 5.31 5.15 21.74; In26 3.50 5.68 20.04; In27 7.11 5.68 20.04"}, {"state": "P in the second atomic layer", "formula": "In₈₀PN₇₉H₁₆", "forms_relaxed_by_dft": 1, "bonded_neighbours_Å": {"P22": "In2 2.43, In1 2.43, In18 2.47, In34 2.57"}, "bader_charges_e": {"P22": -0.99}, "gap_eV": {"r²SCAN+rVV10": 1.1, "HSE06-D3(BJ)": 1.69}, "band_edges_from_the_vacuum_eV": {"r²SCAN+rVV10": {"highest_filled": -5.34, "lowest_empty": -4.24}, "HSE06-D3(BJ)": {"highest_filled": -5.66, "lowest_empty": -3.97}}, "dipole_e_Å": 0.56, "positions_Å": "In1 1.52 3.24 20.95; In2 5.56 3.24 20.95; In18 3.54 -0.40 20.12; P22 3.54 2.07 20.27; In34 3.54 2.86 17.83"}, {"state": "P in the third atomic layer", "formula": "In₈₀PN₇₉H₁₆", "forms_relaxed_by_dft": 1, "bonded_neighbours_Å": {"P38": "In58 2.44, In57 2.44, In34 2.46, In26 2.55"}, "bader_charges_e": {"P38": -1.11}, "gap_eV": {"r²SCAN+rVV10": 0.99, "HSE06-D3(BJ)": 1.53}, "band_edges_from_the_vacuum_eV": {"r²SCAN+rVV10": {"highest_filled": -5.34, "lowest_empty": -4.35}, "HSE06-D3(BJ)": {"highest_filled": -5.62, "lowest_empty": -4.09}}, "dipole_e_Å": 0.46, "positions_Å": "In26 3.54 5.76 20.56; In34 3.54 2.61 17.84; P38 3.54 5.05 18.11; In57 1.60 5.74 16.79; In58 5.48 5.74 16.79"}, {"state": "P in the fourth atomic layer", "formula": "In₈₀PN₇₉H₁₆", "forms_relaxed_by_dft": 1, "bonded_neighbours_Å": {"P54": "In34 2.43, In35 2.43, In66 2.45, In50 2.45"}, "bader_charges_e": {"P54": -1.09}, "gap_eV": {"r²SCAN+rVV10": 1.12, "HSE06-D3(BJ)": 1.7}, "band_edges_from_the_vacuum_eV": {"r²SCAN+rVV10": {"highest_filled": -5.38, "lowest_empty": -4.26}, "HSE06-D3(BJ)": {"highest_filled": -5.68, "lowest_empty": -3.98}}, "dipole_e_Å": 0.55, "positions_Å": "In34 3.32 2.95 18.00; In35 7.30 2.95 18.00; In50 5.31 -0.35 16.91; P54 5.31 2.10 16.90; In66 5.31 2.92 14.59"}, {"state": "P in the sixth atomic layer", "formula": "In₈₀PN₇₉H₁₆", "forms_relaxed_by_dft": 1, "bonded_neighbours_Å": {"P86": "In98 2.43, In65 2.43, In66 2.43, In82 2.45"}, "bader_charges_e": {"P86": -1.09}, "gap_eV": {"r²SCAN+rVV10": 1.13, "HSE06-D3(BJ)": 1.7}, "band_edges_from_the_vacuum_eV": {"r²SCAN+rVV10": {"highest_filled": -5.41, "lowest_empty": -4.28}, "HSE06-D3(BJ)": {"highest_filled": -5.71, "lowest_empty": -4.01}}, "dipole_e_Å": 0.53, "positions_Å": "In65 1.55 2.92 14.97; In66 5.53 2.92 14.97; In82 3.54 -0.34 13.83; P86 3.54 2.11 13.84; In98 3.54 2.92 11.55"}]}, "run_times": ["r²SCAN+rVV10 relaxation in our DFT code, with the learned potential PET-MAD choosing the steps, 5 runs (176 atoms): 192 to 391 s each on 16 vCPUs (AMD EPYC, Intel Xeon).", "r²SCAN+rVV10 single point in our DFT code, with a search for lower electronic states, 5 runs (176 atoms): 414 to 926 s each on 16 vCPUs (Intel Xeon).", "rev-vdW-DF2 single point in our DFT code, with a search for lower electronic states, 5 runs (176 atoms): 343 to 1,037 s each on 16 vCPUs (AMD EPYC, Intel Xeon).", "RPBE single point in our DFT code, with a search for lower electronic states, 5 runs (176 atoms): 204 to 968 s each on 16 vCPUs (AMD EPYC, Intel Xeon).", "HSE06-D3(BJ) single point in our DFT code, with a search for lower electronic states, 5 runs (176 atoms): 39 to 45 s each on one H100."]}